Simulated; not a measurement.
{"step": "Mo(CH3)Cl3* → MoCl3* + CH3*", "face": "Mo(321)", "about": "Part of a network of reactions for the thermal atomic layer deposition of Mo on itself. The slab was cut from the crystal at rev-vdW-DF2's lattice (a = 3.149 Å), and is 8.2 Å thick, with its lowest 45% of atoms held. It has narrow (110) terraces, between close-packed steps. In rev-vdW-DF2's tests of this slab with Cl, CO and an adatom, a finer k-mesh than the energies' moved an energy of adsorption by up to 0.02 eV (0.9%), a wider cell (where the site was the same) by 0.010 eV (0.5%), and more held layers by 0.007 eV (0.4%), where the percentages are of those energies' mean size.", "method": "Plane-wave PAW DFT in our DFT code. rev-vdW-DF2 made the structures and vibrations, from starts that learned potentials proposed, and r²SCAN+rVV10, optB88-vdW and RPBE are single points on those structures. optB88-vdW is close kin to rev-vdW-DF2, so their agreement shows little, and RPBE has no dispersion, so it binds large fragments too weakly. A star marks what is adsorbed. Each fragment is alone in its cell on a clean face, where a film that grows is crowded and rough. Energies are electronic, with no zero-point energy unless they say so. The slab is Mo66, with its lowest 30 atoms held, in a cell of 1.11 nm² by 25 Å, with a dipole correction. Its k-mesh is 2×2 shifted for structures and 3×3 for energies, which are extrapolated from a Gaussian smearing of 0.2 eV. Each energy had a search for lower electronic states. rev-vdW-DF2's also tested for a magnet, and the other methods have spin only where it found one. Wavenumbers are with the slab held still, so by the reduced mass the stretch of a bond to one of its atoms is too low, by up to about half where that atom is much the lighter. Reactants and products are each at their lowest found, and apart, from runs that aren't among those timed here. Atoms count as bonded within 1.22 times the sum of their covalent radii plus 0.1 Å, and hollows of different stacking aren't told apart.", "search": "The learned potential PET-MAD began 18 scans and 40 guesses with the bonds half made, and refined the lowest, which it also tried at 24 other places. Another learned potential climbed from 32 copies of the lowest tops. DFT tried 2 of the lowest paths, and a lower one may exist. Moves between sites and conformers are taken to be faster than the step. One calculator jumped between all these structures, which is the likely cause of any warning on its trajectory's energy.", "known_errors": ["Against 15 barriers of small molecules on Ru, Rh, Ir and NiAl, derived from measurements (three are those of functionals that match molecular beams, one of them RPBE), the mean absolute error was 0.41 eV (46% of the mean size) in rev-vdW-DF2, 0.50 (55%) in r²SCAN+rVV10, 0.35 (39%) in optB88-vdW and 0.16 (18%) in RPBE. On average rev-vdW-DF2 put the 7 from the gas 0.56 eV (77%) too low, the 5 splittings on the surface 0.29 eV (31%) too low and the 3 recombinations 0.28 eV (22%) too high. In rev-vdW-DF2, 29 differences between them of over 0.2 eV (0.87 on average) were 58% off, and 86% had the right sign. So rev-vdW-DF2 missed our pass mark (0.2 eV and 25%, with differences under 50% off and 85% right in sign). RPBE met it. Trends between faces are barely tested. No measured case had a halogen, a precursor or a large ligand, or was on Mo or a silicide.", "In all 26 whole reactions that were checked against tabulated enthalpies (of metal halides, carbonyls and RuO₄), all four methods put the way from the gaseous precursor to the film too far uphill, by a mean 1.6 to 1.9 eV a molecule (47% to 57% of the mean size). Their spread doesn't show this error, and how it's shared among the steps is unknown.", "A random 162 steps were searched again on PET-MAD alone, about three times as hard and from another seed. In rev-vdW-DF2 its top was over 0.1 eV lower (about 14% of a typical barrier) in 24, and that much higher in 11. Only 10 of the lower ones were converged saddles that lead to the products, and those were at most 0.5 eV lower.", "As a test of the program alone, VASP made r²SCAN+rVV10 single points on the same structures for 1099 steps of smaller fragments without spin. Its barriers differed from our DFT code's by a mean 0.004 eV (0.6% of their mean size), and by at most 0.03."], "outcome": "On the lowest proposed path DFT couldn't converge this step's saddle, so the barrier is only an estimate, which may be too high or too low. The top is no stationary point: DFT relaxed it with its reacting coordinates held where PET-MAD's path was highest, and with springs on any other bond within the adsorbate that was about to part. ", "in_rev-vdW-DF2": {"apart": {"CH3*": "C to 2 Mo"}, "along_the_path": {"top": {"eV_against_the_top_on_the_structures_mesh": 0.0, "parting_Mo1–C2_Å": 2.78, "bonded": "Mo to 6 Mo; C to 2 Mo; H to 1 Mo; Cl to 2 Mo; Cl to 1 Mo; Cl to 3 Mo"}}, "at_the_top": {"bonds_to_the_slab_Å": {"Mo1–Mo(s)": [2.42, 2.56, 2.59, 3.14, 3.34, 3.35], "C2–Mo(s)": [2.3, 2.41], "H5–Mo(s)": [2.12], "Cl6–Mo(s)": [2.43, 2.62], "Cl7–Mo(s)": [2.51], "Cl8–Mo(s)": [2.54, 2.75, 2.78]}, "own_bonds_Å": {"C2–H3": 1.1, "C2–H4": 1.12, "C2–H5": 1.14, "Mo1–Cl6": 2.85, "Mo1–Cl7": 2.49, "Mo1–Cl8": 2.85}, "bader_charge_e": -1.74, "bader_charges_e": {"Mo1": 0.56, "C2": -0.45, "H3": 0.04, "H4": -0.02, "H5": -0.04, "Cl6": -0.6, "Cl7": -0.6, "Cl8": -0.62}, "work_function_eV": {"clean": 4.45, "with_it": 4.49}, "d_band_centre_of_the_bonded_atoms_when_clean_eV": -0.19, "largest_move_of_a_slab_atom_Å": 0.2, "wavenumbers_cm-1": "40 43 62 66 86 122 128 139 179 187 212 239 254 266 322 396 598 701 1247 1335 1381 2571 2715 2966", "structure_Å": "Mo1 0.00 0.00 0.80; C2 -2.54 0.19 1.91; H3 -2.89 -0.44 2.75; H4 -1.60 0.68 2.29; H5 -3.20 1.11 1.90; Cl6 -0.83 -2.35 2.18; Cl7 2.24 -0.24 1.86; Cl8 0.13 2.75 1.53; Mo(s) -0.12 -0.60 -1.55; Mo(s) -2.12 1.26 -1.46; Mo(s) 0.86 1.87 -0.74; Mo(s) 2.83 -0.02 -0.57; Mo(s) -0.09 -3.27 0.06; Mo(s) -2.16 -1.29 0.18; Mo(s) -4.08 0.48 0.08; Mo(s) -1.16 3.77 -0.71; Mo(s) 1.83 4.28 -0.01"}}, "notes": ["Mo(CH3)Cl3* has no energy, as it relaxed to Mo(CH3)Cl* + 2 Cl*.", "MoCl3* has no energy, as it relaxed to MoCl* + 2 Cl*."], "run_times": ["a search for a fragment's poses with the learned potential PET-MAD (74 atoms): 523 s on 16 vCPUs (AMD EPYC).", "a search for a step's saddles with the learned potential PET-MAD (74 atoms): 817 s on 16 vCPUs (Intel Xeon).", "rev-vdW-DF2 search for a saddle and its ends in our DFT code, with the learned potential PET-MAD choosing the steps (74 atoms): 1,514 s on 16 vCPUs (Intel Xeon).", "rev-vdW-DF2 relaxation of a slab in our DFT code (66 atoms): 29 s on 16 vCPUs (AMD EPYC).", "rev-vdW-DF2 single point on a slab in our DFT code, with a search for lower electronic states, 3 runs (66 to 74 atoms): 16 to 343 s each on 16 vCPUs (AMD EPYC).", "r²SCAN+rVV10 single point on a slab in our DFT code, with a search for lower electronic states, 2 runs (66 to 74 atoms): 117 to 166 s each on 16 vCPUs (AMD EPYC).", "optB88-vdW single point on a slab in our DFT code, with a search for lower electronic states, 2 runs (66 to 74 atoms): 36 to 56 s each on 16 vCPUs (AMD EPYC).", "RPBE single point on a slab in our DFT code, with a search for lower electronic states, 2 runs (66 to 74 atoms): 34 to 150 s each on 16 vCPUs (AMD EPYC, Intel Xeon).", "searches for saddles and their ends with a learned potential, and not DFT (74 atoms): 48 s on one shared H100.", "rev-vdW-DF2 force constants of an adsorbate by finite differences in our DFT code, 2 runs (74 atoms): 448 to 1,154 s each on 16 vCPUs (AMD EPYC, Intel Xeon)."]}